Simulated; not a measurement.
{"formula": "NiPd9Zn2", "space_group": "P4/mmm", "property": "orbital make-up of the electronic states", "method": {"name": "r²SCAN, with Löwdin's projections of the states", "program": "our DFT code", "known_error": "In our tests on 61 crystals, our DFT code and VASP agreed within 0.05 eV on a centre and 1 point on a share nine times in ten, but another choice of orbitals often changes a share by 10 to 60% of itself, and typically moves a centre by 0.1 eV, or by 0.3 for an early metal's d and 0.7 for a metal's p."}, "notes": ["Our DFT code projects the states on free atoms' orbitals, made orthogonal by Löwdin's method, and our own script averages over energy, so counts and shares are approximate.", "A shell's centre is the mean energy of the middle 80% of its filled states, over all its element's atoms, and its marks are the means around their 10% and 90% points. Its count includes its share of the bonds, so a formally empty shell has one too.", "In our tests against measurement (in arXiv:1505.05245 and arXiv:2007.11150), r²SCAN put the d states of Zn and Cd 1.6 to 3.2 eV too high.", "Energies are from the Fermi level, and states are counted down to −12 eV, or −17 for Zn 3d. A shell may have gaps between its marks, so its centre is a mean and needn't be a level. Weight in a distant band can pull a mark far out, and the centre too.", "Densities of states are of both spins, and are converged to about 5%, except beside narrow peaks and in dips. Those at the Fermi level are averaged over about 0.1 eV, so beside a steep edge they take in its tail.", "The rest of the states lies in shells that aren't named, such as most elements' outer s, or in no orbital, as between the atoms. Most metals' empty p shells aren't projected on, so their neighbours' counts and shares take in part of that weight.", "The remaining notes are on the crystal's structure and ground state.", "r²SCAN can give a metal moments that are too large, or that the real one lacks, and can choose the wrong order."], "values": {"filled_shells": {"Ni 3d": {"electrons_per_atom": 8.7, "centre_eV": -1.97, "lower_mark_eV": -3.9, "upper_mark_eV": -0.5}, "Pd 4d": {"electrons_per_atom": 9.4, "centre_eV": -2.71, "lower_mark_eV": -4.7, "upper_mark_eV": -0.8}, "Zn 3d": {"electrons_per_atom": 10.0, "centre_eV": -7.0, "lower_mark_eV": -7.1, "upper_mark_eV": -6.4}}, "mean_states_per_eV_per_atom_in_ranges_from_the_fermi_level": {"−1.5 to 0 eV": 1.49, "−0.3 to 0 eV": 1.11, "0 to 0.3 eV": 0.9, "0 to 1.5 eV": 0.41}, "shares_at_the_fermi_level_percent": {"Pd 4d": 76, "Ni 3d": 13, "the rest": 10}}, "structure": {"cell": {"a": 3.858, "c": 11.561}, "sites": [["Ni", "1a", 0, 0, 0], ["Pd", "1c", 0.5, 0.5, 0], ["Pd", "2e", 0, 0.5, 0.5], ["Pd", "2h", 0.5, 0.5, 0.3307], ["Pd", "4i", 0, 0.5, 0.1628], ["Zn", "2g", 0, 0, 0.3331]], "relaxed_in": "r²SCAN", "starting_structure": "a calculated one from the Alexandria database"}, "ground_state": {"method": "r²SCAN", "program": "our DFT code", "energy_above_hull_meV_per_atom": 44, "magnetic_order": "ferromagnetic"}, "notes_on_the_results": {"notes": ["Within 1.5 eV of the Fermi level the density of states, per eV and atom and averaged over about 0.1 eV, is highest (2.32) at the lower end of that range. Within 1.5 eV of the Fermi level it is lowest (0.18) at the upper end of that range."]}, "run_times": {"this_property": ["Our DFT code, r²SCAN single point with density of states (12 atoms, 243 k-points, 1,734-point k-mesh for the density of states, spin-polarised): 52 s on 16 vCPUs (AMD EPYC)."]}}